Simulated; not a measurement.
{"formula": "Ag2TaF8", "space_group": "C2/m", "property": "magnetocrystalline anisotropy and orbital moments", "method": {"name": "r²SCAN with spin–orbit coupling, by second variation with a local stand-in for r²SCAN's exchange–correlation kernel in the spins' response", "program": "dft", "known_error": "On 20 ferromagnetic metals in our tests, given their measured structures and orders, it had the measured easy direction for 15 and the anisotropy constant within a factor of two for 10, but another order can reverse its sign."}, "notes": ["These values belong to the calculated collinear order, which may well not be the real one, and another order would have others.", "The finest k-mesh has 2,304 points, with 95 empty bands and a smearing of 0.1 eV.", "An element's sites are numbered as they come in the structure.", "The remaining notes are on the crystal's structure and ground state.", "Without a U, r²SCAN+rVV10 can turn an insulating oxide or halide with moments into a metal.", "r²SCAN+rVV10 can give a metal moments that are too large, or that the real one lacks, and can choose the wrong order."], "caution": "The crystal's structure or ground state is in some doubt; see the notes after the results.", "values": {"anisotropy_constant_MJ_per_m3": null}, "structure": {"cell": {"a": 9.529, "b": 7.672, "c": 4.452, "beta": 104.98}, "sites": [["Ag", "4i", 0.3638, 0, 0.6791], ["Ta", "2a", 0, 0, 0], ["F", "4i", 0.1257, 0, 0.7311], ["F", "4i", 0.3922, 0, 0.1993], ["F", "8j", 0.1191, 0.1776, 0.2368]], "relaxed_in": "r²SCAN+rVV10", "starting_structure": "a calculated one from the Alexandria database"}, "ground_state": {"method": "r²SCAN+rVV10", "program": "dft", "energy_above_hull_meV_per_atom": 41, "magnetic_order": "ferromagnetic", "kind_of_order_is_decided_in_this_method": false}, "notes_on_the_results": {"notes": ["None of the figures below is given as a value, since it is an oxide or a halide that comes out as a metal, which is often false and then spoils the anisotropy.", "Spin–orbit coupling is added to the collinear state by second variation. In r²SCAN the spin moments within atomic spheres are Ag 0.31, F2 0.16 μB. The net spin moment gives μ₀M = 0.07 T.", "The easiest direction comes out as [0.02 0 1]. Spins along [201] cost 0.301 meV per magnetic atom more, and along b, the hardest, 0.701. The barrier between the first two is K = 0.61 MJ/m³, to within about 0.01 from the k-points and their smearing.", "Orbital moments within atomic spheres, in second variation, with the spins along [0.02 0 1] and then along [201], and positive where parallel to the atom's spin: Ag 0.022 and 0.071; F2 0.000 and −0.007 μB.", "The remaining notes are on the crystal's structure and ground state.", "The magnetic order is undecided, since the lowest states are too close to rank with confidence.", "The ground state's Fermi level lies about 0.5 eV below a gap of about 2.8 eV, with 1 hole between them for every 11 atoms."]}, "run_times": {"this_property": ["r²SCAN single point with force-theorem magnetic anisotropy, 2 runs (11 atoms, 288 k-points, spin-polarised): 71 s and 2.1 min (2,304-point k-mesh for the non-self-consistent bands) on 16 vCPUs (AMD EPYC).", "pymatgen, Ewald sums of magnetic dipoles: 1 s on 4 vCPUs (AMD EPYC).", "Together these used 53 vCPU-minutes."]}}